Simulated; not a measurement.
{"formula": "SrYPt2", "space_group": "Pmn2_1", "property": "electric field gradients and quadrupole couplings", "method": {"name": "r²SCAN", "program": "dft", "known_error": "These runs use's own PAW data, which differ from the ground state's."}, "notes": ["The gradients are for atoms at rest. Vzz is the tensor's principal value of largest size. A coupling is the size of eQVzz/h, for the isotope's tabulated quadrupole moment Q (Stone, IAEA, INDC(NDS)-0833, 2021). A site's number counts its element's sites in the structure's order.", "Spin–orbit coupling is left out, which can move the gradients at and beside Pt. In our tests it moved some heavy elements' by next to nothing, and Bi's in Bi₂Se₃ by over half."], "caution": "Some of these results are doubtful; see the notes after them.", "structure": {"cell": {"a": 4.435, "b": 7.578, "c": 5.766}, "sites": [["Sr", "2a", 0, 0.0683, 0], ["Y", "2a", 0, 0.5678, 0.2268], ["Pt", "2a", 0, 0.2437, 0.5088], ["Pt", "2a", 0, 0.679, 0.7138]], "relaxed_in": "r²SCAN", "starting_structure": "a guess, made by putting other elements into another crystal's structure, and relaxing or resizing it with learned potentials"}, "values": {"sites": {"Sr": {"Vzz_1e21_V_per_m2": -4.24, "asymmetry": 0.34, "isotope": "87Sr", "quadrupole_coupling_size_MHz": 31.3, "highest_NQR_line_MHz": 5.17}, "Y": {"Vzz_1e21_V_per_m2": 4.45, "asymmetry": 0.5}, "Pt1": {"Vzz_1e21_V_per_m2": 12.4, "asymmetry": 0.9, "Vzz_axis": "at 89° to its shortest bond (to Pt)"}, "Pt2": {"Vzz_1e21_V_per_m2": 14.8, "asymmetry": 0.16, "Vzz_axis": "at 87° to its shortest bond (to Pt)"}}}, "ground_state": {"method": "r²SCAN", "program": "dft", "energy_above_hull_meV_per_atom": 7, "magnetic_order": "none"}, "notes_on_the_results": {"notes": ["By Löwdin's projections in the DFT code, Pt1's d orbitals hold 9.16 electrons, and dxy + dx²−y² − (dxz + dyz)/2 − dz² is −0.02, with z along the axis of Vzz; Pt2's d orbitals hold 9.14 electrons, and dxy + dx²−y² − (dxz + dyz)/2 − dz² is −0.04, with z along the axis of Vzz. These counts move charge from anions to cations, so they compare only between sites with like neighbours, and to about 0.03 electron. A positive imbalance makes Vzz more positive, but uneven p orbitals, which aren't counted, often outweigh it.", "The gradient at Pt1 and Pt2 is what is left of large parts that cancel.", "At Sr and Y, a coarser mesh of k-points may change the gradient by up to a quarter, or by 0.04 × 10²¹ V/m² where it is small.", "We haven't compared a gradient at Pt1 and Pt2 with measurement, so the known error doesn't cover it.", "Where the asymmetry is near 1, Vzz's sign and axis say little."]}, "run_times": {"this_property": ["r²SCAN single point with electric field gradients (8 atoms, 2,080 k-points): 1.8 min on 4 vCPUs (Intel Xeon).", "r²SCAN single point with electric field gradients on a coarser k-mesh as a check (8 atoms, 960 k-points): 52 s on 4 vCPUs (Intel Xeon).", "r²SCAN single point (8 atoms, 480 k-points): 67 s on 4 vCPUs (AMD EPYC).", "Together these used 15 vCPU-minutes."]}}